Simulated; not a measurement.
{"formula": "Cd2Ge2As3P", "space_group": "C2", "property": "spontaneous polarisation and its reversal", "method": {"name": "r²SCAN+rVV10, with a search for a non-polar structure from which the Berry phase could be followed, at 0 K", "program": "The DFT code, with our own scripts for that search", "known_error": "The error of these figures isn't known, since our tests against measurement counted no such run."}, "notes": ["Of six far references that were found, DFT was given only the two that a learned potential, PET-OMat, chose after relaxing each itself. No value here is the potential's.", "The search can miss a real ferroelectric, as in our tests it did NaNO₂, which reverses by turning its groups."], "caution": "Some of these results are doubtful; see the notes after them.", "values": {"spontaneous_polarisation_μC_per_cm2": null, "switching_barrier_upper_bound_meV_per_atom": null, "polar_well_depth_upper_bound_meV_per_atom": null, "ideal_switching_field_upper_bound_MV_per_cm": null}, "structure": {"cell": {"a": 12.538, "b": 5.921, "c": 5.879, "beta": 117.47}, "sites": [["Cd", "4c", 0.1205, 0, 0.8608], ["Ge", "4c", 0.1236, 0.5125, 0.3781], ["As", "2a", 0, 0.2878, 0], ["As", "4c", 0.2505, 0.2608, 0.7244], ["P", "2b", 0, 0.7225, 0.5]], "relaxed_in": "r²SCAN+rVV10", "starting_structure": "a calculated one from the Open Quantum Materials Database"}, "ground_state": {"method": "r²SCAN+rVV10", "program": "dft", "energy_above_hull_meV_per_atom": 2, "magnetic_order": "none"}, "notes_on_the_results": {"notes": ["This run failed a check, so its figures are only in these notes, as calculated, and aren't given as values. The non-polar structure that was found is so distant that, without a firm path to it, it says little of the polar well.", "No polarisation or barrier is given. The reference is a non-polar structure halfway to the reversed crystal, but it has no gap, or one under 0.15 eV, in r²SCAN+rVV10 (whose gaps are usually too narrow). Each atom is taken straight to a nearby place of its kind in the reversed copy, so routes on which a group turns far, and most on which layers slide, aren't tried.", "Relaxed with its symmetry held, the reference has space group Immm, and came out 481 meV per atom above the crystal.", "With its own axes and origin, it has a = 4.91 Å, b = 4.988 Å and c = 13.246 Å, with Cd at 4i (0, 0, 0.1205), Ge at 4i (0, 0, 0.3966), As at 2b (0, 0.5, 0.5), As at 4j (0.5, 0, 0.2962) and P at 2d (0.5, 0, 0.5).", "The reference lies so high that it says little of how firmly the crystal is polar, and no depth is given for the polar well.", "The search found only far references, which take a large shear, or a shift of over 1.2 Å for some atom or 0.56 Å as a root mean square. A real crystal may well not switch by so long a route.", "The remaining notes are on the crystal's structure and ground state.", "In r²SCAN+rVV10, a gap as narrow as this crystal's is often half the real one, or less."]}, "run_times": {"this_property": ["The learned potential PET-OMat, screening of polarisation-switching paths (8 atoms, 6 paths): 22 s on 4 vCPUs (Intel Xeon).", "r²SCAN+rVV10 relaxation, 4 runs (8 atoms): from 13 s (240 k-points, 8 steps) to 19 s (120 k-points, 14 steps) on 16 vCPUs (AMD EPYC), summing to 65 s.", "r²SCAN+rVV10 relaxation (8 atoms, 96 k-points, 17 steps): 66 s on 4 vCPUs (AMD EPYC).", "r²SCAN+rVV10 single point (8 atoms, 504 k-points): 12 s on 16 vCPUs (AMD EPYC).", "Together these used 26 vCPU-minutes."]}}